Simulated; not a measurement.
{"formula": "Zr2Cr2Ge2C", "space_group": "C2/m", "property": "relaxed structure and formation energy", "method": {"name": "r²SCAN", "program": "dft", "known_error": "On magnetic metals in our tests, it missed measured formation enthalpies by 0.08 eV per atom and volumes by 2% on average. Its competing phases and elements may have used any of our builds. Put on one zero, their energies agreed within 0.13 meV per atom in nine of ten, but about one magnetic run in fifty ended in another state."}, "notes": ["A learned potential took the relaxation's first steps, and DFT finished it. No distortion of lower symmetry was looked for, except any that an order of spins or orbitals brings, so the crystal may be unstable against one.", "The hull is built from a list of measured and predicted phases of these elements, in the same method. Most of those were relaxed by a learned potential and then loosely by DFT, which in a few left the potential's cell as it was.", "In our tests the cohesive energies of 22 transition metals missed by 0.4 eV per atom on average, and a compound carries its elements' errors in proportion.", "The states at the Fermi level are averaged over about 0.1 eV.", "Our list of phases has no other structure of this formula, so none was compared.", "r²SCAN puts the magnetic metals Cr, Fe and Co too low in energy beside many of their compounds, so one that has been made can seem unstable, most of all where that element is among its competing phases. In our tests, the formation energies of CoSb, Co₂P, Zr₂Co, HfCo₂, FeGe, FeSi and Cr₃Si lay about 0.1 to 0.2 eV per atom above measured ones, but those of Pt's alloys with Cr or Fe (CrPt₃, FePt, FePt₃ and Fe₃Pt) lay about as far below.", "r²SCAN can give a metal moments that are too large, or that the real one lacks, and can choose the wrong order."], "structure": {"cell": {"a": 10.486, "b": 3.656, "c": 6.685, "beta": 123.76}, "sites": [["Zr", "4i", 0.4395, 0, 0.7227], ["Cr", "4i", 0.206, 0, 0.0803], ["Ge", "4i", 0.1433, 0, 0.6558], ["C", "2a", 0, 0, 0]], "relaxed_in": "r²SCAN", "before_relaxation": {"source": "a calculated one from the Alexandria database", "space_group": "C2/m", "cell": {"a": 10.404, "b": 3.616, "c": 6.67, "beta": 122.98}, "sites": [["Zr", "4i", 0.4396, 0, 0.7205], ["Cr", "4i", 0.2039, 0, 0.0754], ["Ge", "4i", 0.1459, 0, 0.6601], ["C", "2a", 0, 0, 0]]}}, "values": {"formation_energy_eV_per_atom": -0.493, "energy_above_hull_meV_per_atom": 69, "cohesive_energy_eV_per_atom": 5.31, "band_gap_eV": 0.0, "states_at_fermi_level_per_eV_per_atom": 0.6, "unenhanced_sommerfeld_coefficient_mJ_per_K2_per_mol_of_atoms": 1.41, "density_g_per_cm3": 6.92, "volume_Å3_per_atom": 15.22, "magnetic_order": "antiferromagnetic", "kind_of_order_is_decided_in_this_method": true, "net_moment_μB_per_formula_unit": 0.0, "dimensions_of_bonding": 3, "is_polar": false, "nearest_neighbours_Å": {"Cr–C": 1.91, "Cr–Ge": 2.42, "Zr–C": 2.42}, "neighbours": {"Zr": "2 C at 2.42 Å (98° apart), 5 Ge (2 at 2.84, 1 at 2.88 and 2 at 3.03 Å), 5 Cr (2 at 3.07, 2 at 3.10 and 1 at 3.18 Å) and 1 Zr at 3.18 Å", "Cr": "1 C at 1.91 Å, 3 Ge (2 at 2.42 and 1 at 2.53 Å), 2 Cr at 2.54 Å and 5 Zr (2 at 3.07, 2 at 3.10 and 1 at 3.18 Å)", "Ge": "3 Cr (2 at 2.42 and 1 at 2.53 Å), 1 Ge at 2.53 Å and 5 Zr (2 at 2.84, 1 at 2.88 and 2 at 3.03 Å)", "C": "2 Cr at 1.91 Å (180° apart) and 4 Zr at 2.42 Å [CCr₂Zr₄ octahedron, angles 82 to 98°]"}, "lowest_mixture_of_other_formulas": [{"formula": "ZrCrGe2", "space_group": "Pbam", "share_of_atoms": 0.571, "formation_energy_eV_per_atom": -0.482, "structure_is_from": "the Materials Project"}, {"formula": "ZrC", "space_group": "Fm-3m", "share_of_atoms": 0.286, "formation_energy_eV_per_atom": -1.003, "structure_is_from": "the Materials Project"}, {"formula": "Cr", "share_of_atoms": 0.143}], "energy_above_that_mixture_meV_per_atom": 69}, "notes_on_the_results": {"notes": ["The formation energy is relative to ω-Zr (lower in r²SCAN than its usual form), antiferromagnetic bcc Cr, diamond Ge and graphite."]}, "run_times": {"relaxation_and_ground_state": ["The learned potential PET-OMat, first guess at the structure, which DFT may not use (7 atoms): 9 s on 4 vCPUs (AMD EPYC).", "r²SCAN single point, 3 runs (7 atoms): from 10 s (432 k-points, light settings) to 15 s (108 k-points, spin-polarised) on 4 vCPUs (AMD EPYC), summing to 38 s.", "r²SCAN single point, 29 runs (spin-polarised): from 8 s (7 atoms, 432 k-points, light settings) to 33 s (14 atoms, 240 k-points, light settings) on 16 vCPUs (AMD EPYC), summing to 8.1 min.", "r²SCAN relaxation, 8 runs (spin-polarised): from 16 s (7 atoms, 360 k-points, 7 steps) to 76 s (14 atoms, 200 k-points, 8 steps) on 16 vCPUs (AMD EPYC), summing to 4.0 min.", "r²SCAN single point with band energies (7 atoms, 882 k-points, bands at 516 k-points, spin-polarised): 34 s on 16 vCPUs (AMD EPYC).", "Together these used 3.5 vCPU-hours."]}}